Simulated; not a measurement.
{"material": "amorphous SiO₂/largely crystalline HfO₂ with an oxide layer of 75% Nd and 25% Mo", "family": "dipole layers between amorphous silica and largely crystalline hafnia", "design": {"dopant": "Nd", "codopant": "Mo", "share": 25}, "added_cations_1e14_per_cm2": {"Mo": 1.81, "Nd": 5.44}, "method": "Learned potentials made this structure. NEP89 quenched the two films, and PET-MAD relaxed them, and then, with every mass set to 25 u, melted the middle of the stack at 5000 K, held it at 3200 K for 4.5 ps, cooled it to 1400 K in 9 ps and then to 100 K, and relaxed it. r²SCAN in our DFT code at 500 eV (PAW, Γ point, dipole correction) then relaxed it for up to 12 steps, towards 0.12 eV/Å. Atoms tagged 0 stayed where the potentials put them, and those tagged 2 moved as one body. The undoped stacks' and crystalline oxides' values were calculated beforehand in our DFT code, with the same PAW files. A threshold shift is the vacuum step of a blank, which is the same stack with a layer of HfO₂, less this stack's. The learned potential is poor for open 4f shells, so it melted La in place of Nd, and only the DFT relaxation tells the two apart. There Nd is trivalent, with its 4f electrons held in the core, so their levels are left out of the gap.", "check_against_measurements": "This method missed its check: for six elements, differences between mean shifts were 0.32 V off, where 0.25 was allowed and predicting no change gives 0.44. That supports a large change's direction, and not its size. The other quantities are unchecked. No measured shift was compared for Mo. No measured shift was compared for Nd.", "limits": "There is no silicon channel, gate metal or fixed charge, and the layer was put at the interface by hand. The potentials have no explicit long-range electrostatics. PET-MAD's energies favour large dipoles more than r²SCAN's do, so it probably exaggerates differences between layers. The slab's free faces can set its gap. The melt's height is fixed by an assumed volume for each oxide, which the added thickness mostly repeats.", "note": "This is one small glass. Its step scatters from glass to glass by 0.6 to 1.2 V, depending on the layer, so only the mean of many is a prediction. A state's shares are as our DFT code divides it among the atoms, and another division would give other shares.", "caution": "Some of these results are doubtful; see the notes after them.", "zero_of_the_shifts": "The blank only adds HfO₂ to HfO₂, which should shift nothing, yet its vacuum step lies 0.26 ± 0.05 V from that of the stack with no layer, for an unknown cause. So the zero of these shifts is unsure by about that much, and those from the blank were mostly more negative than the measured ones.", "threshold_shift_of_all_cells_V": {"mean": -0.444, "standard_error": 0.076, "cells": 126, "mean_from_the_stack_with_no_layer": -0.181}, "r2SCAN": {"vacuum_step_hafnia_less_silica_eV": -2.162, "slab_gap_eV": 2.68, "highest_filled_state_shares": {"Si": 0.02, "O": 0.94, "Hf": 0.01, "Mo": 0.0, "Nd": 0.02}, "lowest_empty_state_shares": {"Si": 0.0, "O": 0.4, "Hf": 0.03, "Mo": 0.55, "Nd": 0.02}, "threshold_shift_V": 0.536, "largest_force_left_eV_per_angstrom": 0.084, "dopants": {"Mo": {"effective_coordination_number": 3.76, "oxygen_bond_angstrom": 1.768, "share_of_its_oxygens_on_Si": 0.0, "share_of_its_oxygens_on_Hf": 0.38}, "Nd": {"effective_coordination_number": 5.39, "oxygen_bond_angstrom": 2.39, "share_of_its_oxygens_on_Si": 0.34, "share_of_its_oxygens_on_Hf": 0.55}}, "Si_O_Si_bridges": 45, "oxygens_on_one_Si": 7, "O_O_bonds": 0}, "structure_from_the_learned_potentials": {"cell_angstrom": [10.5, 10.5, 30.0], "elements": "Si Si O O Si O O Si O Si Si Si O O O O Si Si O O O O Si O O O O O Si O Si O O O O O Si O Si O Si O O O O O O O O O Si O Si Si Si Si O Si O O O O O Si Si O O O O O O Si O O O O O O Hf O O O O O Hf O O Hf O Hf O O Hf O O O Hf Hf O Hf Hf O O Hf O O O O Hf Hf O Hf Hf Hf O O O O Hf O O O O O O O Hf O Hf Hf O O Hf O O O O Hf Hf Hf O Hf O O Mo Mo O O O O O O O Nd O O Nd O O Nd O O Nd O Nd O Nd", "tags": "10011110111001011101001010100101101010011100011111101000111000010011101011221221211222222111112112122221121222212121111222111111212221212121112211111111111111111111111", "positions_angstrom": [[6.952, 3.568, 12.113], [10.06, 7.42, 6.362], [2.42, 7.739, 7.5], [3.893, 8.205, 9.841], [8.079, 8.34, 12.442], [0.674, 3.293, 9.677], [6.203, 5.704, 9.927], [6.4, 3.985, 6.908], [5.58, 9.985, 10.498], [2.579, 1.35, 12.053], [9.486, 0.299, 10.942], [7.18, 6.887, 6.055], [9.618, 8.591, 7.413], [8.947, 9.753, 12.107], [2.889, 2.609, 8.424], [0.209, 10.04, 10.12], [0.468, 3.111, 11.285], [7.467, 4.742, 9.619], [6.654, 5.325, 5.965], [10.387, 4.496, 11.903], [2.307, 5.9, 5.704], [6.117, 7.909, 5.325], [5.018, 5.309, 10.98], [0.992, 3.598, 6.898], [4.005, 4.407, 10.076], [8.722, 7.001, 5.496], [4.215, 9.772, 14.766], [6.251, 1.048, 8.472], [8.091, 9.01, 7.778], [4.571, 7.449, 16.904], [3.432, 8.661, 8.35], [4.262, 8.985, 12.427], [2.128, 0.151, 13.134], [0.709, 1.144, 8.346], [7.306, 3.411, 10.522], [4.889, 4.062, 7.478], [9.099, 5.524, 11.731], [2.571, 5.163, 8.179], [4.986, 8.916, 5.95], [8.113, 0.911, 10.329], [1.546, 0.178, 9.333], [7.548, 8.468, 13.955], [0.806, 8.001, 5.458], [0.138, 6.085, 7.122], [6.625, 2.439, 6.327], [6.672, 8.072, 11.614], [10.119, 1.695, 11.627], [0.19, 6.142, 19.086], [2.369, 0.873, 10.538], [8.804, 5.51, 10.119], [5.052, 8.429, 11.063], [2.778, 10.134, 8.343], [3.761, 10.247, 13.31], [1.266, 2.675, 8.233], [3.678, 4.028, 8.544], [6.469, 0.862, 6.847], [5.461, 4.244, 12.135], [4.043, 6.1, 17.62], [7.199, 2.195, 12.837], [7.447, 4.266, 8.107], [7.717, 10.283, 6.791], [4.834, 8.659, 7.556], [3.55, 8.438, 5.263], [6.819, 0.118, 9.706], [1.484, 5.181, 6.953], [7.299, 7.582, 7.541], [4.133, 1.217, 12.592], [7.73, 9.32, 9.276], [1.841, 2.797, 12.188], [5.354, 0.035, 5.922], [4.634, 6.722, 11.673], [2.321, 7.546, 5.885], [8.411, 0.749, 16.844], [10.214, 2.566, 15.198], [3.631, 4.407, 24.686], [6.076, 7.901, 24.734], [5.096, 0.874, 20.969], [6.396, 6.149, 22.921], [7.513, 0.901, 23.201], [10.177, 9.767, 15.589], [3.675, 6.146, 22.725], [7.877, 5.949, 19.125], [7.804, 0.933, 21.127], [8.93, 9.649, 22.724], [7.513, 4.4, 23.207], [8.884, 7.902, 24.682], [3.63, 0.902, 24.676], [2.264, 7.898, 23.203], [6.071, 0.897, 24.726], [1.214, 4.352, 19.404], [5.196, 10.065, 18.771], [7.856, 2.61, 19.127], [9.12, 9.648, 20.635], [5.321, 2.583, 19.09], [8.877, 0.903, 24.678], [5.007, 7.947, 20.551], [1.289, 7.931, 19.227], [10.178, 6.149, 24.31], [7.804, 4.337, 21.089], [2.264, 4.4, 23.208], [4.929, 9.647, 24.305], [6.395, 2.651, 22.919], [1.15, 9.65, 22.923], [5.565, 3.706, 15.852], [1.093, 7.671, 17.088], [6.075, 4.396, 24.737], [8.252, 8.353, 16.946], [8.923, 2.654, 22.725], [4.926, 6.148, 24.313], [2.261, 0.901, 23.206], [3.674, 2.657, 22.727], [9.163, 6.188, 20.607], [7.516, 7.899, 23.207], [3.953, 2.662, 20.634], [1.145, 6.149, 22.916], [2.55, 0.903, 20.98], [5.146, 5.867, 18.866], [7.867, 7.905, 21.038], [9.213, 2.622, 20.647], [8.882, 4.407, 24.683], [3.677, 9.647, 22.721], [1.144, 2.65, 22.916], [2.554, 2.73, 19.177], [2.495, 7.826, 20.978], [2.522, 4.544, 21.0], [5.059, 4.428, 20.887], [1.341, 1.022, 19.198], [7.865, 9.905, 19.089], [10.176, 9.648, 24.312], [3.953, 6.195, 20.646], [0.826, 7.897, 24.733], [0.82, 0.901, 24.735], [4.926, 2.65, 24.312], [1.77, 1.108, 17.186], [0.824, 4.397, 24.733], [0.962, 4.45, 17.262], [3.633, 7.9, 24.675], [3.937, 9.68, 20.57], [10.175, 2.65, 24.31], [6.538, 4.328, 19.407], [2.535, 9.66, 19.038], [6.52, 0.966, 19.523], [6.4, 9.648, 22.913], [8.923, 6.151, 22.725], [9.311, 9.742, 17.063], [0.56, 6.068, 16.424], [10.471, 9.684, 18.608], [10.331, 0.831, 20.662], [7.926, 4.82, 12.608], [9.361, 5.876, 16.182], [10.31, 4.371, 20.85], [1.362, 5.718, 14.944], [0.014, 2.69, 18.963], [3.77, 0.054, 16.864], [2.786, 6.314, 18.788], [3.776, 4.772, 16.782], [8.843, 3.402, 16.919], [9.147, 7.088, 12.19], [6.665, 4.334, 17.376], [8.637, 1.215, 14.203], [4.154, 2.174, 15.853], [7.251, 2.687, 15.455], [6.569, 7.902, 18.68], [5.592, 5.273, 14.712], [5.499, 7.36, 14.193], [10.35, 8.026, 20.638], [1.965, 2.972, 15.637]]}, "structure_after_r2SCAN": {"cell_angstrom": [10.5, 10.5, 30.0], "elements": "Si Si O O Si O O Si O Si Si Si O O O O Si Si O O O O Si O O O O O Si O Si O O O O O Si O Si O Si O O O O O O O O O Si O Si Si Si Si O Si O O O O O Si Si O O O O O O Si O O O O O O Hf O O O O O Hf O O Hf O Hf O O Hf O O O Hf Hf O Hf Hf O O Hf O O O O Hf Hf O Hf Hf Hf O O O O Hf O O O O O O O Hf O Hf Hf O O Hf O O O O Hf Hf Hf O Hf O O Mo Mo O O O O O O O Nd O O Nd O O Nd O O Nd O Nd O Nd", "tags": "10011110111001011101001010100101101010011100011111101000111000010011101011221221211222222111112112122221121222212121111222111111212221212121112211111111111111111111111", "positions_angstrom": [[6.927, 3.573, 12.117], [10.06, 7.42, 6.362], [2.42, 7.739, 7.5], [3.89, 8.246, 9.852], [8.137, 8.352, 12.484], [0.656, 3.311, 9.651], [6.227, 5.73, 9.949], [6.4, 3.985, 6.908], [5.6, 9.992, 10.504], [2.66, 1.455, 11.975], [9.495, 0.32, 11.003], [7.18, 6.887, 6.055], [9.618, 8.591, 7.413], [8.99, 9.753, 12.137], [2.889, 2.609, 8.424], [0.213, 10.082, 10.155], [0.498, 3.155, 11.256], [7.453, 4.728, 9.623], [6.654, 5.325, 5.965], [10.436, 4.536, 11.893], [2.307, 5.9, 5.704], [6.117, 7.909, 5.325], [5.024, 5.357, 10.99], [0.992, 3.598, 6.898], [4.021, 4.442, 10.07], [8.722, 7.001, 5.496], [4.447, 10.157, 14.715], [6.251, 1.048, 8.472], [8.091, 9.01, 7.778], [4.807, 8.05, 16.769], [3.432, 8.661, 8.35], [4.284, 9.075, 12.458], [2.269, 0.325, 13.141], [0.709, 1.144, 8.346], [7.249, 3.397, 10.52], [4.889, 4.062, 7.478], [9.121, 5.524, 11.705], [2.571, 5.163, 8.179], [4.986, 8.916, 5.95], [8.124, 0.918, 10.366], [1.542, 0.178, 9.332], [7.692, 8.397, 14.027], [0.806, 8.001, 5.458], [0.138, 6.085, 7.122], [6.625, 2.439, 6.327], [6.671, 8.143, 11.734], [10.131, 1.757, 11.679], [0.366, 6.864, 19.009], [2.373, 0.893, 10.511], [8.816, 5.458, 10.102], [5.053, 8.456, 11.081], [2.778, 10.134, 8.343], [3.901, 10.447, 13.244], [1.266, 2.675, 8.233], [3.678, 4.028, 8.544], [6.469, 0.862, 6.847], [5.462, 4.291, 12.149], [4.237, 6.746, 17.537], [7.197, 2.24, 12.912], [7.447, 4.266, 8.107], [7.717, 10.283, 6.791], [4.834, 8.659, 7.556], [3.55, 8.438, 5.263], [6.835, 0.134, 9.716], [1.484, 5.181, 6.953], [7.299, 7.582, 7.541], [4.248, 1.34, 12.395], [7.735, 9.335, 9.273], [1.907, 2.887, 12.088], [5.354, 0.035, 5.922], [4.649, 6.787, 11.658], [2.321, 7.546, 5.885], [8.7, 1.461, 16.812], [10.495, 3.293, 15.211], [3.81, 5.142, 24.579], [6.256, 8.636, 24.627], [5.27, 1.578, 20.836], [6.575, 6.884, 22.814], [7.692, 1.636, 23.094], [10.27, 10.444, 15.387], [3.855, 6.881, 22.618], [8.045, 6.703, 19.026], [7.958, 1.674, 21.014], [9.109, 10.384, 22.618], [7.693, 5.135, 23.1], [9.063, 8.636, 24.575], [3.809, 1.637, 24.57], [2.444, 8.633, 23.096], [6.251, 1.632, 24.619], [1.376, 5.072, 19.34], [5.352, 10.782, 18.592], [8.04, 3.324, 19.001], [9.274, 10.372, 20.526], [5.499, 3.318, 18.989], [9.057, 1.638, 24.571], [5.187, 8.678, 20.419], [1.444, 8.666, 19.133], [10.357, 6.884, 24.204], [7.975, 5.063, 20.981], [2.444, 5.135, 23.101], [5.109, 10.382, 24.198], [6.574, 3.386, 22.812], [1.329, 10.385, 22.816], [5.778, 4.209, 15.827], [1.12, 8.454, 17.016], [6.254, 5.131, 24.63], [8.403, 9.078, 16.889], [9.103, 3.389, 22.618], [5.106, 6.883, 24.206], [2.441, 1.636, 23.099], [3.854, 3.392, 22.62], [9.33, 6.925, 20.502], [7.696, 8.634, 23.1], [4.14, 3.39, 20.519], [1.325, 6.884, 22.809], [2.725, 1.616, 20.871], [5.336, 6.584, 18.785], [8.031, 8.63, 20.936], [9.375, 3.338, 20.535], [9.061, 5.142, 24.576], [3.857, 10.382, 22.614], [1.324, 3.385, 22.809], [2.717, 3.456, 19.088], [2.674, 8.558, 20.881], [2.699, 5.291, 20.905], [5.232, 5.151, 20.789], [1.507, 1.736, 19.105], [7.994, 10.592, 19.01], [10.356, 10.384, 24.205], [4.135, 6.923, 20.543], [1.006, 8.632, 24.626], [1.0, 1.636, 24.628], [5.106, 3.385, 24.205], [1.947, 1.763, 17.113], [1.004, 5.132, 24.626], [1.148, 5.171, 17.227], [3.813, 8.635, 24.568], [4.109, 10.394, 20.447], [10.355, 3.385, 24.203], [6.726, 5.054, 19.289], [2.715, 10.356, 18.921], [6.688, 1.676, 19.386], [6.58, 10.383, 22.806], [9.103, 6.886, 22.618], [9.53, 10.41, 16.943], [0.706, 6.783, 16.389], [10.637, 10.413, 18.535], [10.492, 1.553, 20.572], [7.99, 4.763, 12.59], [9.527, 6.493, 16.099], [10.472, 5.09, 20.77], [1.557, 6.508, 14.935], [0.184, 3.408, 18.866], [3.906, 0.595, 16.725], [2.971, 7.058, 18.664], [3.945, 5.368, 16.79], [9.064, 4.12, 16.835], [9.159, 7.085, 12.146], [6.881, 5.035, 17.272], [8.968, 1.91, 14.23], [4.361, 2.684, 15.869], [7.524, 3.308, 15.397], [6.729, 8.612, 18.579], [5.593, 5.61, 14.581], [5.553, 7.752, 14.173], [10.518, 8.763, 20.547], [2.217, 3.663, 15.777]]}, "notes_on_the_results": {"known_limit": "Where our DFT code holds a lanthanide's 4f shell in the core, it uses pslibrary's PAW files with an added f projector. That projector was set by agreement with VASP, so a repeat in VASP isn't wholly independent. "}, "run_times": ["melt and quench of 2 cells with the learned potential PET-MAD, 64 runs (167 atoms): 3,159 to 6,174 s each on 4 vCPUs (AMD EPYC).", "r²SCAN relaxation in our DFT code, 128 runs (167 atoms): 173 to 892 s each on 16 vCPUs (AMD EPYC, Intel Xeon).", "HSE06 single point in our DFT code, 4 runs (167 atoms): 528 to 905 s each on 16 vCPUs (AMD EPYC)."]}